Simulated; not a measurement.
{"material": "Cmcm BaPd(010) on Fm-3m Pd(111)", "family": "joints between two conductors", "design": {"substrate": "Pd", "film": "BaPd", "fit": 1}, "method": "One abrupt interface between two stoichiometric slabs in vacuum, at 0 K, with the film strained to the substrate. Indices are on the axes of each space group's standard setting. Each crystal was relaxed beforehand in r²SCAN+rVV10 in VASP. The learned potential PET-MAD ranked its faces and endings, and with D3 chose the arrangement, and but for magnetic metals and some other magnets set the film's thinning and inner displacements and each slab's far face, which DFT holds as they are. r²SCAN+rVV10 in our DFT code (PAW, 480 eV, dipole correction) relaxed up to 6 Å on each side of the interface, and the same atoms of each slab alone, for up to three pairs of endings. The values are those of the pair with the highest work of separation less the cost of its two cuts, which is the potential's less what the bare slabs gain in DFT.", "check_against_measurements": {"summary": "The works were compared with published values for 30 pairs. The 6 pairs of solid elements, whose values rest on estimated surface energies, were 0.27 J/m² off (root mean square), but the 24 of a metal on a carbide, nitride or boride, mostly measured as liquid drops and then raised by 28% (the median by which the solid metals' calculated surface energies exceed their liquids' measured surface tensions), were 1.3 J/m² too high on average, and their differences hardly beat predicting none (1.15 against 1.26 J/m²). The work functions of 41 faces, nearly all of elements, were 0.31 eV off, and 0.11 eV too low on average. Works between other compounds, and the distance, are unchecked. About a fifth of the library was added after this comparison: most of its magnets, ordered alloys and semimetals, every crystal of over 24 atoms, and those with Pr, Nd or a noble gas.", "properties": {"work of separation": {"bar": "missed, with an error in a change of 1.18 J/m², against a bar of 0.45 and 1.44 for predicting no change", "least_change_taken_as_resolved": "1.45 J/m²"}, "contact potential": {"bar": "missed, with an error in a change of 0.41 eV, against a bar of 0.30 and 0.82 for predicting no change", "least_change_taken_as_resolved": "0.45 eV"}}}, "warnings": ["Nothing tests how far the two crystals would react in time, or whether this interface could be grown. Other faces, endings or oxygen contents can give very different values."], "substrate": {"formula": "Pd", "space_group": "Fm-3m", "lattice_lengths_A": [3.897, 3.897, 3.897], "face": "(111)", "cells_in_the_ending": 1, "outer_planes_before_relaxing": "Pd, Pd at 2.3 Å", "bare_work_function_eV": 5.34}, "film": {"formula": "BaPd", "space_group": "Cmcm", "lattice_lengths_A": [4.395, 11.812, 4.611], "face": "(010)", "cells_in_the_ending": 1, "outer_planes_before_relaxing": "Ba, Pd at 0.8 Å, Pd at 2.5 Å", "on_the_relaxed_bare_face": "each element's outermost atom lies at a depth of 0.0 Å for Ba and 1.0 Å for Pd", "note": "The lattice lengths are the unstrained crystal's, and the bare levels the strained film's.", "bare_work_function_eV": 2.14}, "fit": "5 cells of BaPd(010) on 15 of Pd(111), with [10-2] along [3-41], in 98.7 Å² and 130 atoms; the film is strained by +0.1% and −2.7% in the plane and +2.1% along its normal", "values": {"work_of_separation_J_per_m2": 2.13, "shortest_distance_across_A": 2.66, "contact_potential_eV": -3.2}, "standard_errors": {}, "definitions": {"work_of_separation_J_per_m2": "The energy to part the interface into two relaxed slabs, with the film still strained.", "shortest_distance_across_A": "The shortest distance between an atom of the substrate and one of the film.", "contact_potential_eV": "The film's work function less the substrate's, on the bare faces that join."}, "search": ["the learned potential PET-MAD, with D3's dispersion, relaxed 32 placings, and has a work of separation of 2.37 J/m² for this one", "BaPd ends, before relaxing and in one cell of its face, in Ba, Pd at 0.8 Å, Pd at 2.5 Å"], "other_endings": [], "bonding": "shortest distance across 2.66 Å (Ba–Pd, the film's atom first); contacts within 1.17 times their covalent radii and 0.7 Å of both atoms' shortest: Ba–Pd 13.2 per nm² at 2.66–3.12 Å, Pd–Pd 10.1 per nm² at 2.86–3.02 Å", "structure": {"cell_A": [[-2.756, 9.546, 0.0], [-9.645, -2.387, 0.0], [0.0, 0.0, 35.84]], "symbols": "Pd Pd Pd Pd Pd Pd Pd Pd Pd Pd Pd Pd Pd Pd Pd Pd Pd Pd Pd Pd Pd Pd Pd Pd Pd Pd Pd Pd Pd Pd Pd Pd Pd Pd Pd Pd Pd Pd Pd Pd Pd Pd Pd Pd Pd Pd Pd Pd Pd Pd Pd Pd Pd Pd Pd Pd Pd Pd Pd Pd Pd Pd Pd Pd Pd Pd Pd Pd Pd Pd Pd Pd Pd Pd Pd Pd Pd Pd Pd Pd Pd Pd Pd Pd Pd Pd Pd Pd Pd Pd Ba Pd Pd Ba Ba Pd Pd Ba Ba Pd Pd Ba Ba Pd Pd Ba Ba Pd Pd Ba Ba Pd Pd Ba Ba Pd Pd Ba Ba Pd Pd Ba Ba Pd Pd Ba Ba Pd Pd Ba", "substrate_atoms": 90, "positions_from_the_learned_potential_A": [[-6.89, 0.8, 6.57], [-8.27, 1.59, 8.83], [-9.65, 2.39, 11.06], [-6.89, 0.79, 13.27], [-8.25, 1.63, 15.45], [-8.27, 0.07, 17.62], [-8.26, 3.18, 6.57], [-9.64, 3.97, 8.83], [-11.02, 4.77, 11.06], [-8.26, 3.2, 13.27], [-9.66, 4.01, 15.48], [-9.62, 2.4, 17.61], [-9.64, 5.57, 6.57], [-11.02, 6.36, 8.83], [-2.76, 9.55, 11.06], [-9.64, 5.58, 13.28], [-10.99, 6.38, 15.55], [-11.03, 4.83, 17.92], [-4.13, 0.8, 6.57], [-5.51, 1.59, 8.83], [-6.89, 2.39, 11.06], [-4.13, 0.8, 13.28], [-5.56, 1.57, 15.51], [-5.49, 0.05, 17.88], [-5.51, 3.18, 6.57], [-6.89, 3.97, 8.83], [-8.27, 4.77, 11.06], [-5.52, 3.18, 13.29], [-6.86, 3.96, 15.58], [-6.9, 2.43, 18.07], [-6.89, 5.57, 6.57], [-8.27, 6.36, 8.83], [-9.65, 7.16, 11.06], [-6.88, 5.57, 13.3], [-8.25, 6.38, 15.54], [-8.29, 4.77, 17.73], [-8.26, 7.95, 6.57], [-6.89, -0.8, 8.83], [-8.27, -0.0, 11.06], [-8.26, 7.96, 13.29], [-6.86, -0.82, 15.53], [-9.63, 7.15, 17.9], [-1.38, 0.8, 6.57], [-2.75, 1.59, 8.83], [-4.13, 2.39, 11.06], [-1.37, 0.78, 13.28], [-2.71, 1.57, 15.5], [-2.76, 0.05, 17.86], [-2.75, 3.18, 6.57], [-4.13, 3.97, 8.83], [-5.51, 4.77, 11.06], [-2.76, 3.18, 13.28], [-4.13, 4.03, 15.46], [-4.13, 2.42, 17.52], [-4.13, 5.57, 6.57], [-5.51, 6.36, 8.83], [-6.89, 7.16, 11.06], [-4.13, 5.59, 13.28], [-5.52, 6.37, 15.54], [-5.49, 4.77, 17.87], [-5.51, 7.95, 6.57], [-4.13, -0.8, 8.83], [-5.51, -0.0, 11.06], [-5.51, 7.96, 13.3], [-4.12, -0.76, 15.54], [-6.87, 7.25, 17.81], [-8.26, -1.59, 6.57], [-9.64, -0.8, 8.83], [-1.38, 2.39, 11.06], [-8.26, -1.59, 13.28], [-9.66, -0.78, 15.49], [-9.6, -2.32, 17.73], [-9.64, 0.8, 6.57], [-1.38, 3.97, 8.83], [-2.76, 4.77, 11.06], [-9.66, 0.8, 13.27], [-1.42, 3.95, 15.55], [-1.34, 2.4, 18.05], [-11.02, 3.18, 6.57], [-2.75, 6.36, 8.83], [-4.13, 7.16, 11.06], [-11.03, 3.18, 13.29], [-2.73, 6.38, 15.57], [-2.76, 4.78, 17.89], [-2.75, 7.95, 6.57], [-4.13, 8.75, 8.83], [-2.76, -0.0, 11.06], [-2.75, 7.96, 13.3], [-4.13, 8.73, 15.55], [-4.13, 7.11, 17.8], [-4.25, -0.72, 29.27], [-3.84, 8.58, 28.29], [-2.59, 0.71, 26.73], [-5.49, 7.15, 25.88], [-2.63, 0.68, 23.25], [-5.5, 7.17, 22.43], [-4.26, -0.74, 20.37], [-7.17, 5.67, 20.19], [-3.97, 5.48, 29.27], [-10.45, 2.86, 28.29], [-2.31, 6.92, 26.73], [-2.46, 3.81, 25.88], [-2.35, 6.9, 23.2], [-2.51, 3.86, 22.53], [-3.98, 5.51, 20.37], [-4.1, 2.38, 20.17], [-0.94, 2.14, 29.27], [-7.42, -0.49, 28.29], [-8.93, 1.19, 26.73], [-9.07, -1.92, 25.88], [-8.93, 1.18, 23.32], [-9.03, -1.96, 22.56], [-0.96, 2.14, 20.9], [-3.82, 8.63, 20.18], [-10.31, 5.96, 29.27], [-7.14, 5.72, 28.29], [-8.65, 7.39, 26.73], [-8.8, 4.28, 25.88], [-8.64, 7.39, 23.22], [-8.84, 4.33, 22.57], [-10.32, 5.96, 20.56], [-10.39, 2.82, 20.18], [-7.28, 2.62, 29.27], [-4.11, 2.38, 28.29], [-5.62, 4.05, 26.73], [-5.77, 0.94, 25.88], [-5.59, 4.08, 23.25], [-5.71, 0.89, 22.53], [-7.25, 2.62, 20.92], [-7.46, -0.45, 20.17]], "relaxed_positions_A": [[-6.89, 0.8, 6.57], [-8.27, 1.59, 8.83], [-9.65, 2.39, 11.06], [-6.89, 0.79, 13.28], [-8.24, 1.62, 15.47], [-8.29, 0.06, 17.64], [-8.26, 3.18, 6.57], [-9.64, 3.97, 8.83], [-11.02, 4.77, 11.06], [-8.26, 3.2, 13.28], [-9.66, 4.01, 15.48], [-9.63, 2.39, 17.63], [-9.64, 5.57, 6.57], [-11.02, 6.36, 8.83], [-2.76, 9.55, 11.06], [-9.64, 5.58, 13.29], [-11.0, 6.37, 15.54], [-11.04, 4.83, 17.93], [-4.13, 0.8, 6.57], [-5.51, 1.59, 8.83], [-6.89, 2.39, 11.06], [-4.13, 0.8, 13.29], [-5.56, 1.57, 15.52], [-5.49, 0.04, 17.88], [-5.51, 3.18, 6.57], [-6.89, 3.97, 8.83], [-8.27, 4.77, 11.06], [-5.51, 3.18, 13.29], [-6.86, 3.96, 15.58], [-6.91, 2.41, 18.09], [-6.89, 5.57, 6.57], [-8.27, 6.36, 8.83], [-9.65, 7.16, 11.06], [-6.88, 5.57, 13.3], [-8.25, 6.38, 15.55], [-8.29, 4.75, 17.73], [-8.26, 7.95, 6.57], [-6.89, -0.8, 8.83], [-8.27, 0.0, 11.06], [-8.26, 7.96, 13.3], [-6.86, -0.82, 15.54], [-9.63, 7.14, 17.91], [-1.38, 0.8, 6.57], [-2.75, 1.59, 8.83], [-4.13, 2.39, 11.06], [-1.37, 0.79, 13.29], [-2.71, 1.57, 15.52], [-2.76, 0.05, 17.87], [-2.75, 3.18, 6.57], [-4.13, 3.97, 8.83], [-5.51, 4.77, 11.06], [-2.75, 3.18, 13.28], [-4.14, 4.03, 15.48], [-4.13, 2.42, 17.56], [-4.13, 5.57, 6.57], [-5.51, 6.36, 8.83], [-6.89, 7.16, 11.06], [-4.13, 5.59, 13.29], [-5.52, 6.37, 15.55], [-5.5, 4.76, 17.87], [-5.51, 7.95, 6.57], [-4.13, -0.8, 8.83], [-5.51, 0.0, 11.06], [-5.51, 7.96, 13.3], [-4.12, -0.76, 15.54], [-6.87, 7.25, 17.83], [-8.26, -1.59, 6.57], [-9.64, -0.8, 8.83], [-1.38, 2.39, 11.06], [-8.26, -1.59, 13.29], [-9.66, -0.78, 15.5], [-9.6, -2.32, 17.73], [-9.64, 0.8, 6.57], [-1.38, 3.97, 8.83], [-2.76, 4.77, 11.06], [-9.65, 0.8, 13.28], [-1.42, 3.95, 15.55], [-1.35, 2.39, 18.08], [-11.02, 3.18, 6.57], [-2.75, 6.36, 8.83], [-4.13, 7.16, 11.06], [-11.03, 3.18, 13.3], [-2.72, 6.37, 15.58], [-2.76, 4.76, 17.89], [-2.75, 7.95, 6.57], [-4.13, 8.75, 8.83], [-2.76, 0.0, 11.06], [-2.75, 7.95, 13.3], [-4.13, 8.73, 15.55], [-4.14, 7.1, 17.81], [-4.25, -0.72, 29.35], [-3.83, 8.59, 28.37], [-2.59, 0.72, 26.81], [-5.49, 7.15, 25.96], [-2.62, 0.68, 23.33], [-5.5, 7.16, 22.44], [-4.25, -0.74, 20.38], [-7.19, 5.66, 20.21], [-3.97, 5.49, 29.35], [-10.45, 2.86, 28.37], [-2.31, 6.92, 26.81], [-2.46, 3.81, 25.96], [-2.35, 6.91, 23.27], [-2.5, 3.86, 22.57], [-3.99, 5.52, 20.36], [-4.11, 2.39, 20.22], [-0.94, 2.15, 29.35], [-7.42, -0.48, 28.37], [-8.93, 1.19, 26.81], [-9.07, -1.92, 25.96], [-8.93, 1.18, 23.4], [-9.03, -1.95, 22.58], [-0.96, 2.14, 20.9], [-3.82, 8.66, 20.19], [-10.31, 5.96, 29.35], [-7.14, 5.72, 28.37], [-8.65, 7.4, 26.81], [-8.8, 4.29, 25.96], [-8.63, 7.39, 23.28], [-8.84, 4.32, 22.6], [-10.32, 5.96, 20.55], [-10.39, 2.81, 20.22], [-7.28, 2.62, 29.35], [-4.11, 2.38, 28.37], [-5.62, 4.06, 26.81], [-5.77, 0.95, 25.96], [-5.6, 4.08, 23.33], [-5.71, 0.89, 22.57], [-7.26, 2.62, 20.92], [-7.47, -0.45, 20.21]], "largest_force_eV_per_A": 0.024}, "run_times": ["structure search with the learned potential PET-MAD and D3 (130 atoms): 207 s on 16 vCPUs (AMD EPYC).", "r²SCAN+rVV10 relaxation of a slab in our DFT code, 2 runs (40 to 130 atoms): 46 to 1,252 s each on 16 vCPUs (AMD EPYC).", "r²SCAN+rVV10 single point of a slab in our DFT code, 2 runs (40 to 130 atoms): 92 to 5,008 s each on 16 vCPUs (AMD EPYC).", "r²SCAN+rVV10 relaxation of a slab in our DFT code (90 atoms): 77 s on 16 vCPUs (AMD EPYC).", "r²SCAN+rVV10 single point of a slab in our DFT code (90 atoms): 128 s on 16 vCPUs (AMD EPYC)."]}